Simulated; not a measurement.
{"formula": "CrTiV2O10", "space_group": "P-4m2", "property": "band gap", "method": {"name": "HSE06, without phonons or spin–orbit coupling, but for the values that name the coupling", "program": "dft", "known_error": "We have no test on chromates, and in our tests on 35 oxides of other early transition metals with wide gaps, HSE06 lay 1.0 eV above the measured edge of absorption on average."}, "notes": ["The chromate ion also absorbs light below this gap, by an excitation within the ion, so the gap is no edge of absorption."], "structure": {"cell": {"a": 6.54, "c": 4.124}, "sites": [["Cr", "1a", 0, 0, 0], ["Ti", "1b", 0.5, 0.5, 0], ["V", "2g", 0, 0.5, 0.1409], ["O", "2g", 0, 0.5, 0.7561], ["O", "4j", 0.2039, 0, 0.7701], ["O", "4k", 0.2672, 0.5, 0.243]], "relaxed_in": "r²SCAN+rVV10", "starting_structure": "a calculated one from the Materials Project"}, "values": {"band_gap_eV": 2.57, "gap_type": "direct", "valence_top_at": "Γ", "conduction_bottom_at": "Γ", "least_direct_gap_eV": 2.57, "band_gap_with_spin_orbit_eV": 2.56}, "ground_state": {"method": "r²SCAN+rVV10", "program": "dft", "energy_above_hull_meV_per_atom": 88, "band_gap_eV": 1.58, "magnetic_order": "none"}, "notes_on_the_results": {"notes": ["The gap with spin–orbit coupling is HSE06's, less the 0.01 eV that the coupling takes from the gap in r²SCAN on this structure."]}, "run_times": {"this_property": ["HSE06 single point with band energies (14 atoms, 54 k-points, bands at 4 k-points): 16 s on 16 vCPUs (AMD EPYC).", "r²SCAN single point, 2 runs (14 atoms): 8 s (48 k-points) and 14 s (192 k-points) on 4 vCPUs (AMD EPYC).", "r²SCAN single point with band energies, 2 runs (14 atoms, 48 k-points): 9 s (bands at 3 k-points) and 16 s (bands at 60 k-points) on 4 vCPUs (AMD EPYC).", "r²SCAN+SOC single point with band energies (14 atoms, 48 k-points, with a search for the band edges over many further k-points): 24 s on 16 vCPUs (AMD EPYC).", "Together these used 14 vCPU-minutes.", "Of these, the runs added for a study of the band edges with spin–orbit coupling (methods run: r²SCAN, r²SCAN+SOC) used 9.5 vCPU-minutes.", "A calculation may also rest on runs that weren't added for it."]}}